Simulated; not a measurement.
{"formula": "TiCoAs", "space_group": "Pnma", "property": "electric field gradients and quadrupole couplings", "method": {"name": "r²SCAN", "program": "dft", "known_error": "In our tests on 74 crystals, 83 quadrupole couplings of various elements lay typically 10% from the measured ones, and within 25% four times in five, though small ones can be far off."}, "notes": ["The gradients are for atoms at rest. Vzz is the tensor's principal value of largest size. A coupling is the size of eQVzz/h, for the isotope's tabulated quadrupole moment Q (Stone, IAEA, INDC(NDS)-0833, 2021).", "The remaining notes are on the crystal's structure and ground state.", "r²SCAN puts the magnetic metals Cr, Fe and Co too low in energy beside many of their compounds, so one that has been made can seem unstable, most of all where that element is among its competing phases."], "caution": "Some of these results are doubtful; see the notes after them.", "values": {"sites": {"Ti": {"Vzz_1e21_V_per_m2": -2.42, "asymmetry": 0.12, "isotope": "49Ti", "quadrupole_coupling_size_MHz": 14.4, "highest_NQR_line_MHz": 3.09}, "Co": {"Vzz_1e21_V_per_m2": 1.24, "asymmetry": 0.39, "isotope": "59Co", "quadrupole_coupling_size_MHz": 12.6, "highest_NQR_line_MHz": 2.66}, "As": {"Vzz_1e21_V_per_m2": 3.32, "asymmetry": 0.23, "Vzz_axis": "at 53° to its shortest bond (to Co)", "isotope": "75As", "quadrupole_coupling_size_MHz": 25.0, "highest_NQR_line_MHz": 12.6}}}, "structure": {"cell": {"a": 6.2, "b": 3.679, "c": 6.989}, "sites": [["Ti", "4c", 0.0242, 0.25, 0.1846], ["Co", "4c", 0.1362, 0.25, 0.5623], ["As", "4c", 0.2614, 0.25, 0.8803]], "relaxed_in": "r²SCAN", "starting_structure": "a calculated one from the Materials Cloud three-dimensional crystals database, as copied in the data set Massive Atomic Diversity"}, "ground_state": {"method": "r²SCAN", "program": "dft", "energy_above_hull_meV_per_atom": 95, "magnetic_order": "none"}, "notes_on_the_results": {"notes": ["By Löwdin's projections, As's p orbital along the axis of Vzz holds 1.29 electrons, and the two across it 1.32 each on average. These counts move charge from anions to cations, so they compare only between sites with like neighbours, and to about 0.03 electron. In our tests an imbalance of under 0.2 electron followed the gradient poorly.", "At Ti and Co, a coarser mesh of k-points may change the gradient by up to a quarter, or by 0.04 × 10²¹ V/m² where it is small.", "The remaining notes are on the crystal's structure and ground state.", "The crystal lies 95 meV per atom above another structure of this formula, one built by analogy with a form of TiCoSb, in space group F-43m."]}, "run_times": {"this_property": ["r²SCAN single point with electric field gradients (12 atoms, 1,232 k-points): 21 s on 16 vCPUs (AMD EPYC).", "r²SCAN single point with electric field gradients (12 atoms, 540 k-points): 24 s on 4 vCPUs (AMD EPYC).", "r²SCAN single point (12 atoms, 540 k-points): 41 s on 4 vCPUs (AMD EPYC).", "Together these used 9.9 vCPU-minutes."]}}